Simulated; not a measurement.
{"formula": "Ti2Fe2Co2GaAl", "space_group": "P-4m2", "property": "magnetic ground state among collinear orders", "method": {"name": "r²SCAN", "program": "dft", "known_error": "On insulators without a U in our tests, it told rightly whether a magnet has a net moment or is an antiferromagnet in 124 of 135, missed measured ordered moments by 0.4 μB on average, and gave an order to 9 of 22 that really have none. Its competing phases and elements may have used any of our builds. Put on one zero, their energies agreed within 0.13 meV per atom in nine of ten, but about one magnetic run in fifty ended in another state."}, "notes": ["r²SCAN puts the magnetic metals Cr, Fe and Co too low in energy beside many of their compounds, so one that has been made can seem unstable, most of all where that element is among its competing phases.", "In an intermetallic compound, boride, carbide or silicide of a transition metal, the gap in r²SCAN can be too wide as well as too narrow."], "values": {"magnetic_order": "none", "kind_of_order_is_decided_in_this_method": true, "net_moment_μB_per_formula_unit": 0.0}, "structure": {"cell": {"a": 4.072, "c": 5.76}, "sites": [["Ti", "1a", 0, 0, 0], ["Ti", "1c", 0.5, 0.5, 0.5], ["Fe", "2g", 0, 0.5, 0.2512], ["Co", "2g", 0, 0.5, 0.7483], ["Ga", "1b", 0.5, 0.5, 0], ["Al", "1d", 0, 0, 0.5]], "relaxed_in": "r²SCAN", "starting_structure": "a calculated one from the Open Quantum Materials Database"}, "ground_state": {"method": "r²SCAN", "program": "dft", "energy_above_hull_meV_per_atom": 36}, "notes_on_the_results": {"notes": ["No lower state came from starting with parallel or opposed spins."]}}